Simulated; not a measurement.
{"material": "amorphous As₁₃Se₅₈S₂₉", "nominal_atomic_percent": {"As": 13.0, "S": 29.0, "Se": 58.0}, "how_its_cells_were_made": "A learned potential (a NEP) cooled 6 melts of about 100 atoms (starting temperature 1200 K) at 0.7 K/ps, under 0.3 GPa, and another, PET-MAD, annealed them. VASP, in r²SCAN+rVV10 without spin, then relaxed each glass's atoms and volume at 0 K. The melts were cooled under a load, which was chosen to bring six trial glasses near their measured densities. So fast a quench leaves more disorder than a real glass has, and the composition may really crystallise or unmix.", "cell": "Number 1 of 6. One cell's values scatter about the glass's.", "atoms_in_the_cell": {"As": 12, "S": 28, "Se": 56}, "structure": {"method": "A learned potential's quench, last relaxed in r²SCAN+rVV10 by our DFT code.", "cubic_cell_side_angstrom": 14.212, "positions_angstrom": {"As": [[5.3, 10.53, 13.67], [6.59, 10.36, 4.73], [11.47, 11.38, 8.98], [11.35, 6.89, 10.75], [3.56, 12.55, 2.78], [3.23, 6.09, 7.56], [9.83, 10.1, 2.44], [8.54, 12.46, 7.25], [6.97, 11.76, 11.03], [0.12, 8.31, 12.68], [2.37, 1.35, 10.86], [0.41, 11.21, 10.51]], "S": [[0.54, 0.35, 10.03], [13.14, 9.25, 5.64], [12.09, 12.12, 3.99], [6.95, 9.81, 12.1], [12.11, 1.13, 3.48], [12.49, 1.49, 5.42], [1.29, 8.39, 1.87], [4.89, 3.12, 7.02], [3.71, 10.47, 9.41], [2.4, 0.21, 12.91], [8.8, 6.24, 3.71], [3.11, 2.05, 7.61], [8.44, 10.54, 6.01], [3.92, 4.57, 6.0], [7.81, 10.64, 1.55], [8.44, 13.81, 0.06], [0.99, 4.9, 10.33], [3.7, 4.47, 12.68], [10.47, 9.03, 0.53], [9.1, 7.5, 0.42], [4.88, 11.36, 5.8], [13.25, 6.37, 3.71], [10.03, 8.6, 11.38], [9.8, 0.85, 0.9], [4.75, 7.78, 7.17], [7.25, 6.32, 9.28], [13.66, 11.66, 8.5], [3.59, 0.13, 7.82]], "Se": [[12.08, 3.3, 2.72], [13.5, 3.65, 11.2], [11.24, 12.0, 1.96], [12.45, 6.7, 12.85], [10.91, 12.88, 7.2], [12.98, 5.94, 8.15], [6.78, 5.3, 3.62], [5.5, 0.82, 1.4], [3.54, 3.77, 2.58], [1.1, 13.6, 5.36], [9.64, 2.69, 13.83], [0.48, 0.76, 13.72], [4.73, 7.54, 1.28], [5.33, 12.68, 12.6], [14.07, 8.84, 10.39], [10.2, 3.84, 9.07], [3.98, 8.6, 10.53], [6.28, 4.5, 10.14], [9.79, 5.07, 11.1], [1.57, 6.84, 5.99], [8.44, 1.73, 7.08], [3.38, 9.33, 12.67], [13.81, 10.72, 4.12], [4.82, 1.99, 3.36], [7.09, 1.01, 8.92], [5.56, 5.5, 12.19], [13.59, 7.33, 1.72], [8.41, 1.41, 10.82], [11.84, 7.73, 4.7], [1.26, 13.35, 3.02], [1.96, 5.75, 12.08], [13.36, 2.06, 9.54], [2.59, 6.66, 1.16], [9.55, 12.55, 12.83], [10.23, 14.18, 11.22], [8.03, 14.15, 5.59], [10.74, 5.48, 7.51], [9.08, 9.07, 9.42], [3.46, 10.6, 4.29], [12.85, 11.78, 12.06], [6.6, 6.57, 7.21], [9.86, 5.93, 1.8], [7.82, 3.77, 0.71], [0.51, 1.6, 5.75], [7.02, 12.06, 3.03], [5.35, 7.15, 3.53], [5.74, 11.25, 8.97], [10.95, 9.21, 8.02], [4.0, 13.96, 10.03], [0.22, 5.0, 6.54], [5.95, 2.57, 14.13], [0.82, 3.03, 0.27], [13.86, 10.48, 13.71], [1.29, 3.1, 2.59], [2.94, 11.61, 0.75], [12.4, 3.2, 0.48]]}}, "density": {"method": "The volume that VASP's r²SCAN+rVV10 gave after the learned potential's quench.", "known_error": "It was about 4% under the measured density in 32 chalcogenide glasses and films.", "g_per_cm3": 3.6}, "thermal_conductivity": {"method": "Calculated by the harmonic theory of Allen and Feldman, in r²SCAN+rVV10 without spin, by our plane-wave PAW DFT code. That relaxed the cell's atoms again at its volume, to 0.003 eV/Å, and found its force constants by perturbation theory, at 300 eV and Γ. They were interpolated to 4×4×4 wavevectors, with the long-ranged forces of the Born charges. A mode's diffusivity sums its couplings to the others by the heat flux, and we gave that sum's delta function a Gaussian's standard deviation of 0.42 meV, which is four spacings of the lower half of the modes. The modes have Bose–Einstein statistics, and the structure is frozen at every temperature. Anharmonicity, the long free paths of sound waves, any electrons' heat and a film's interfaces are left out.", "known_error": "It usually reads low, and it failed its check on changes. For about 35 chalcogenide glasses and films at room temperature, it gave a median of about 0.75 of the measured value, and 0.6 to 1.15 for eight in ten. Most bulk selenides read about 0.7, as did Ge₂Sb₂Te₅, the best-measured film, while one laboratory's films and two Te-rich glasses mostly read high. It followed the changes among bulk Ge–Ga–Se glasses, but among like tellurides it did worse than assuming none. Other temperatures are unchecked, and many such glasses soften or crystallise below 600 K.", "at_300_k_w_per_m_k": 0.122, "along_x_y_and_z_at_300_k_w_per_m_k": [0.142, 0.108, 0.115], "by_temperature_w_per_m_k": {"100 K": 0.114, "150 K": 0.118, "200 K": 0.12, "250 K": 0.121, "300 K": 0.122, "400 K": 0.122, "500 K": 0.122, "600 K": 0.123}}, "dielectric_response": {"method": "Perturbation theory in r²SCAN+rVV10 by our DFT code, on one shifted k-point, with the ions' part from the harmonic modes at Γ. One soft mode can dominate that part in a cell.", "known_error": "These weren't checked against measurements, and defect levels in a quenched cell's gap can inflate them. In 99 chalcogenide cells the electronic constant was a median 6% above that of a method in VASP, and the static one 9%. In this cell, the program warned that the k-points may be too few for this response.", "electronic_dielectric_constant": 6.38, "static_dielectric_constant": 8.83, "mean_born_charges_e": {"As": 1.58, "S": -0.41, "Se": -0.13}}, "run_times": ["r²SCAN+rVV10 relaxation, perturbation theory with a field and Allen–Feldman sums in our DFT code (96 atoms): 959 s on 16 vCPUs (AMD EPYC)."]}